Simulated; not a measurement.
{"formula": "CoSb2O6", "space_group": "P4_2/mnm", "property": "electronic permittivity and Born charges", "method": {"name": "HSE06 perturbation theory, with the ions held, on the structure from r²SCAN+U (U = 2.3 eV on Co), in its magnetic order and averaged over that order's domains", "program": "dft", "known_error": "In our tests of HSE06 on 15 magnetic insulators, beside four in which it gave no value or didn't finish, the electronic permittivity was typically 6% from the measured one, and no crystal's mean error was much over 10%, except in two compounds of Eu, whose values were 20 and 51% too high."}, "notes": ["The indices and the reflectance, at normal incidence, hold well below the gap and above the vibrations, and the polarisability is by Clausius and Mossotti's relation. A single permittivity is a mean over directions, and the single index and the reflectance follow from the mean electronic permittivity. The principal indices are listed lowest first, and the birefringence is their spread.", "Tensors have x along a and y in the plane of a and b, and a Born tensor is that of the atom at its site's listed position, with a row for each direction of the field. An element's sites are numbered in the structure's order.", "The structure's stability wasn't tested in HSE06.", "The values leave out spin–orbit coupling.", "The remaining notes are on the crystal's structure and ground state.", "In our tests on oxides, the gap in r²SCAN with a U missed measured ones by 0.5 eV on average, and was about as often too wide as too narrow.", "r²SCAN+U can choose the wrong magnetic order, or give one to a crystal that really has none."], "caution": "Some of these results are doubtful; see the notes after them.", "values": {"electronic_permittivity": 4.1, "refractive_index": 2.03, "principal_refractive_indices": [1.991, 1.991, 2.093], "birefringence": 0.102, "reflectance_below_the_gap": 0.115, "electronic_polarisability_Å3_per_formula_unit": 12.3, "electronic_permittivity_tensor": [[3.96, 0, 0], [0, 3.96, 0], [0, 0, 4.38]], "born_charges_e": [{"site": "Co", "mean": 2.21, "tensor": [[2.19, 0.37, 0], [0.37, 2.19, 0], [0, 0, 2.27]]}, {"site": "Sb", "mean": 5.02, "tensor": [[4.92, 0.52, 0], [0.52, 4.92, 0], [0, 0, 5.23]]}, {"site": "O1", "mean": -1.99, "tensor": [[-1.76, -0.47, 0], [-0.47, -1.76, 0], [0, 0, -2.45]]}, {"site": "O2", "mean": -2.07, "tensor": [[-2.13, -0.81, 0.26], [-0.81, -2.13, 0.26], [0.18, 0.18, -1.96]]}]}, "structure": {"cell": {"a": 4.671, "c": 9.327}, "sites": [["Co", "2a", 0, 0, 0], ["Sb", "4e", 0, 0, 0.3322], ["O", "4f", 0.3105, 0.3105, 0], ["O", "8j", 0.3011, 0.3011, 0.3266]], "relaxed_in": "r²SCAN+U (U = 2.3 eV on Co)", "starting_structure": "a measured one from the Crystallography Open Database"}, "ground_state": {"method": "r²SCAN+U", "program": "dft", "energy_above_hull_meV_per_atom": 0, "magnetic_order": "antiferromagnetic"}, "notes_on_the_results": {"notes": ["Where the gap without exact exchange is narrow or closed, as it is here, HSE06's electronic permittivity can be far off."]}, "run_times": {"this_property": ["HSE06 single point (36 atoms, 24 k-points, spin-polarised): 14 min on 16 vCPUs (AMD EPYC).", "HSE06 DFPT permittivity and Born charges with their ground state (36 atoms, 24 k-points, spin-polarised): 65 min on 32 vCPUs (AMD EPYC).", "Together these used 39 vCPU-hours."]}}